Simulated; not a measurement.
{"formula": "VCr2", "space_group": "Cmcm", "property": "magnetic moments under pressure", "method": {"name": "r²SCAN, from cells of slightly less and more volume with the shape and atoms relaxed, at 0 K", "program": "dft", "known_error": "In our tests of r²SCAN on three strongly magnetic metals, the net moment's fall with pressure was within 12% of the measured one in two of them, but three times too small in YFe₂, and in 29 crystals whose d ln m/d ln V was 1 or more, another meta-GGA found no magnetic order in half, and typically differed by a factor of two in the rest."}, "notes": ["r²SCAN can give V, Cr or Mn moments that are too large, or that the real metal lacks, and may then make it far too soft. In one test, on ten metals in which a third or more of the atoms were of those elements and had at least 1 μB, three bulk moduli were 24 to 43% below the measured ones, and the rest within 18%.", "The remaining notes are on the crystal's structure and ground state.", "r²SCAN puts the magnetic metals Cr, Fe and Co too low in energy beside many of their compounds, so one that has been made can seem unstable, most of all where that element is among its competing phases.", "r²SCAN can give a metal moments that are too large, or that the real one lacks, and can choose the wrong order."], "structure": {"cell": {"a": 2.95, "b": 12.589, "c": 4.137}, "sites": [["V", "4c", 0, 0.0807, 0.25], ["Cr", "4c", 0, 0.4151, 0.25], ["Cr", "4c", 0, 0.7518, 0.25]], "relaxed_in": "r²SCAN", "starting_structure": "a calculated one from the Alexandria database"}, "values": {"log_moment_slope_with_log_volume": 2.93, "hydrostatic_bulk_modulus_GPa": 115}, "ground_state": {"method": "r²SCAN", "program": "dft", "energy_above_hull_meV_per_atom": 27, "magnetic_order": "antiferromagnetic"}, "notes_on_the_results": {"notes": ["With 2% less and more volume (steps of 0.02 in ln V), and the shape and atoms relaxed, in the same magnetic order, the pressure changes by +2.38 and −2.23 GPa, which is a bulk modulus of 115 GPa. Each 1% of volume changes a by 0.35%, b by 0.30% and c by 0.35%.", "The integral of the spin density's size, which is 1.92 μB per atom, changes by −6.11% when squeezed and by +5.60% when stretched, so d ln m/d ln V is 2.93."]}, "run_times": {"this_property": ["r²SCAN relaxation in a fixed cell, 8 runs (12 atoms, 576 k-points, spin-polarised): from 20 s (1 step) to 49 s (3 steps) on 16 vCPUs (Intel Xeon), summing to 4.4 min."]}}